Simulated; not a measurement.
{"formula": "Am(HF)(BF4)2F", "space_group": "P2_1/m", "property": "band gap", "method": {"name": "HSE06, without phonons or spin–orbit coupling", "program": "our DFT code", "known_error": "We have no test on such magnets, and in our tests on four magnetic dioxides of actinides HSE06 missed the measured gap by 0.3 eV on average."}, "notes": ["With americium this gap may depend on the code: in our one test, of its diiodide, VASP's was 0.4 eV narrower than our DFT code's.", "HSE06 with spin–orbit coupling isn't set up here for magnets.", "Spin–orbit coupling, which is left out, splits a partly filled f shell, and may change this gap markedly.", "The remaining notes are on the crystal's structure and ground state.", "Nearly all the compounds of Am from which the hull is built are copies of like elements' compounds, so a missing competing phase is likelier than usual.", "A partly filled 5f shell has several states in r²SCAN, and a calculation can end in one that is up to 0.1 eV per atom above the lowest, with another gap and another ranking of the magnetic orders. In our tests against measurement, r²SCAN bound trivalent americium too weakly, by about 0.8 eV for each Am atom, and tetravalent by 0.4. So it can make americium divalent where it really isn't.", "The ground state's moments on americium are the spins alone, without the orbital moments that spin–orbit coupling brings. In trivalent americium, the usual kind, the orbital moment cancels the spin, so americium may really have no moment.", "r²SCAN puts the filled 5f levels of americium too high and the empty ones too low, so the real gap may be much wider than r²SCAN's, as it was by 1.5 to 2 eV in our tests of three dioxides.", "The ground state's two gaps alone don't show whether spin–orbit coupling has inverted the bands.", "r²SCAN can choose the wrong magnetic order, or give one to a crystal that really has none."], "caution": "The crystal's structure or ground state is in some doubt; see the notes after the results.", "structure": {"cell": {"a": 7.133, "b": 5.956, "c": 8.675, "beta": 113.04}, "sites": [["Am", "2e", 0.2338, 0.25, 0.1538], ["B", "2e", 0.4267, 0.25, 0.8095], ["B", "2e", 0.7418, 0.25, 0.5502], ["H", "2e", 0.9445, 0.25, 0.3597], ["F", "2a", 0, 0, 0], ["F", "2e", 0.2823, 0.25, 0.8841], ["F", "2e", 0.3365, 0.25, 0.6402], ["F", "2e", 0.5755, 0.25, 0.3958], ["F", "2e", 0.9225, 0.25, 0.5234], ["F", "2e", 0.9476, 0.25, 0.2496], ["F", "4f", 0.2644, 0.5583, 0.3583], ["F", "4f", 0.447, 0.5583, 0.1306]], "relaxed_in": "r²SCAN", "starting_structure": "a guess, made by putting other elements into another crystal's structure, with its cell estimated from like compounds, by learned potentials and a fit to DFT's volumes"}, "values": {"band_gap_eV": 3.5, "gap_type": "direct", "valence_top_at": "Γ", "conduction_bottom_at": "Γ", "least_direct_gap_eV": 3.5, "band_gap_with_spin_orbit_eV": null}, "ground_state": {"method": "r²SCAN", "program": "our DFT code", "energy_above_hull_meV_per_atom": 0, "band_gap_eV": 0.58, "band_gap_with_spin_orbit_eV": 0.4, "magnetic_order": "ferromagnetic", "kind_of_order_is_decided_in_this_method": false}, "notes_on_the_results": {"notes": ["Both edges belong to the majority spin.", "The remaining notes are on the crystal's structure and ground state.", "The magnetic order is undecided, since the lowest states are too close to rank with confidence."]}, "run_times": {"this_property": ["Our DFT code, HSE06 single point with band energies, 2 runs (28 atoms, 24 k-points, bands at 4 k-points, spin-polarised): 20 to 21 min each on 16 vCPUs (Intel Xeon).", "Our DFT code, PBEsol+U single point, 2 runs (28 atoms, 8 k-points, spin-polarised): 48 s to 2.2 min each on 4 vCPUs (Intel Xeon).", "Our DFT code, PBEsol+U search for the lowest filling of the orbitals (28 atoms, 8 k-points, spin-polarised, light settings): 3.9 min on 4 vCPUs (Intel Xeon).", "Together these used 11 vCPU-hours."]}}